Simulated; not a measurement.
{"formula": "Cu4GaGe", "space_group": "Imma", "property": "orbital make-up of the electronic states", "method": {"name": "r²SCAN, with Löwdin's projections of the states", "program": "our DFT code", "known_error": "In our tests on 61 crystals, our DFT code and VASP agreed within 0.05 eV on a centre and 1 point on a share nine times in ten, but another choice of orbitals often changes a share by 10 to 60% of itself, and typically moves a centre by 0.1 eV, or by 0.3 for an early metal's d and 0.7 for a metal's p."}, "notes": ["Our DFT code projects the states on free atoms' orbitals, made orthogonal by Löwdin's method, and our own script averages over energy, so counts and shares are approximate.", "A shell's centre is the mean energy of the middle 80% of its filled states, over all its element's atoms, and its marks are the means around their 10% and 90% points. Its count includes its share of the bonds, so a formally empty shell has one too.", "Energies are from the Fermi level, and states are counted down to −12 eV, or −17 for Ga 4s, Ga 4p, Ge 4s and Ge 4p. A shell may have gaps between its marks, so its centre is a mean and needn't be a level. Weight in a distant band can pull a mark far out, and the centre too.", "Densities of states are of both spins, and are converged to about 5%, except beside narrow peaks and in dips. Those at the Fermi level are averaged over about 0.1 eV, so beside a steep edge they take in its tail.", "The rest of the states lies in shells that aren't named, such as most elements' outer s, or in no orbital, as between the atoms. Most metals' empty p shells aren't projected on, so their neighbours' counts and shares take in part of that weight."], "structure": {"cell": {"a": 4.242, "b": 15.528, "c": 4.687}, "sites": [["Cu", "8h", 0, 0.0876, 0.4349], ["Cu", "8h", 0, 0.1657, 0.9185], ["Ga", "4e", 0, 0.25, 0.4343], ["Ge", "4a", 0, 0, 0]], "relaxed_in": "r²SCAN", "starting_structure": "a calculated one from the Alexandria database"}, "values": {"filled_shells": {"Cu 3d": {"electrons_per_atom": 9.7, "centre_eV": -3.52, "lower_mark_eV": -4.9, "upper_mark_eV": -2.4}, "Ga 4s": {"electrons_per_atom": 1.2, "centre_eV": -7.28, "lower_mark_eV": -10.3, "upper_mark_eV": -1.6}, "Ga 4p": {"electrons_per_atom": 2.7, "centre_eV": -4.2, "lower_mark_eV": -8.3, "upper_mark_eV": -0.8}, "Ge 4s": {"electrons_per_atom": 1.6, "centre_eV": -8.77, "lower_mark_eV": -11.9, "upper_mark_eV": -1.6}, "Ge 4p": {"electrons_per_atom": 3.2, "centre_eV": -4.33, "lower_mark_eV": -8.0, "upper_mark_eV": -0.8}}, "states_at_the_fermi_level_per_eV_per_atom": 0.19, "mean_states_per_eV_per_atom_in_ranges_from_the_fermi_level": {"−1.5 to 0 eV": 0.32, "−0.3 to 0 eV": 0.22, "0 to 0.3 eV": 0.19, "0 to 1.5 eV": 0.22}, "shares_at_the_fermi_level_percent": {"Ge 4p": 25, "Cu 3d": 24, "Ga 4p": 22, "Ge 4s": 4, "Ga 4s": 4, "the rest": 20}, "states_at_the_fermi_level_per_eV_per_atom_of_its_element": {"Cu 3d": 0.069, "Ga 4s": 0.045, "Ga 4p": 0.26, "Ge 4s": 0.046, "Ge 4p": 0.29}}, "ground_state": {"method": "r²SCAN", "program": "our DFT code", "energy_above_hull_meV_per_atom": 74, "magnetic_order": "none"}, "notes_on_the_results": {"notes": ["Within 1.5 eV of the Fermi level the density of states, per eV and atom and averaged over about 0.1 eV, is highest (0.44) at the lower end of that range. Within 1.5 eV of the Fermi level it is lowest (0.19) at +0.20 eV."]}, "run_times": {"this_property": ["Our DFT code, r²SCAN single point with density of states (12 atoms, 9×9×9 k-mesh, 16×16×16 k-mesh for the density of states): 67 s on 16 vCPUs (AMD EPYC)."]}}